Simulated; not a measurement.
{"formula": "Ta2V4Ga3N3", "space_group": "C2/c", "property": "orbital make-up of the electronic states", "method": {"name": "r²SCAN, with Löwdin's projections of the states", "program": "our DFT code", "known_error": "In our tests on 61 crystals, our DFT code and VASP agreed within 0.05 eV on a centre and 1 point on a share nine times in ten, but another choice of orbitals often changes a share by 10 to 60% of itself, and typically moves a centre by 0.1 eV, or by 0.3 for an early metal's d and 0.7 for a metal's p."}, "notes": ["Our DFT code projects the states on free atoms' orbitals, made orthogonal by Löwdin's method, and our own script averages over energy, so counts and shares are approximate.", "A shell's centre is the mean energy of the middle 80% of its filled states, over all its element's atoms, and its marks are the means around their 10% and 90% points. Its count includes its share of the bonds, so a formally empty shell has one too.", "What a shell has below the lowest energy that is counted, as in the 2s bands of N, O and F, is left out, so its count can be short.", "Energies are from the Fermi level, and states are counted down to −12 eV, or −17 for Ga 4s. A shell may have gaps between its marks, so its centre is a mean and needn't be a level. Weight in a distant band can pull a mark far out, and the centre too.", "Densities of states are of both spins, and are converged to about 5%, except beside narrow peaks and in dips. Those at the Fermi level are averaged over about 0.1 eV, so beside a steep edge they take in its tail.", "The rest of the states lies in shells that aren't named, such as most elements' outer s, or in no orbital, as between the atoms. Most metals' empty p shells aren't projected on, so their neighbours' counts and shares take in part of that weight.", "These states are calculated without spin–orbit coupling, which would split Ta 5d."], "caution": "The crystal's structure or ground state is in some doubt; see the notes after the results.", "values": {"filled_shells": {"Ta 5d": {"electrons_per_atom": 3.6, "centre_eV": -3.73, "lower_mark_eV": -7.5, "upper_mark_eV": -0.7}, "V 3d": {"electrons_per_atom": 3.8, "centre_eV": -2.5, "lower_mark_eV": -6.7, "upper_mark_eV": -0.4}, "Ga 4s": {"electrons_per_atom": 1.1, "centre_eV": -7.17, "lower_mark_eV": -10.2, "upper_mark_eV": -3.6}, "Ga 4p": {"electrons_per_atom": 2.3, "centre_eV": -3.79, "lower_mark_eV": -8.3, "upper_mark_eV": -1.5}, "N 2p": {"electrons_per_atom": 4.1, "centre_eV": -6.7, "lower_mark_eV": -8.0, "upper_mark_eV": -5.0}}, "states_at_the_fermi_level_per_eV_per_atom": 0.43, "mean_states_per_eV_per_atom_in_ranges_from_the_fermi_level": {"−1.5 to 0 eV": 0.46, "−0.3 to 0 eV": 0.46, "0 to 0.3 eV": 0.48, "0 to 1.5 eV": 0.66}, "shares_at_the_fermi_level_percent": {"V 3d": 63, "Ta 5d": 20, "Ga 4p": 7, "N 2p": 4, "Ga 4s": 2, "the rest": 3}, "states_at_the_fermi_level_per_eV_per_atom_of_its_element": {"Ta 5d": 0.53, "V 3d": 0.82, "Ga 4s": 0.027, "Ga 4p": 0.12, "N 2p": 0.077}}, "structure": {"cell": {"a": 8.977, "b": 5.185, "c": 13.1, "beta": 103.3}, "sites": [["Ta", "8f", 0.0512, 0.0848, 0.899], ["V", "8f", 0.1106, 0.4204, 0.0807], ["V", "8f", 0.2212, 0.415, 0.4192], ["Ga", "4e", 0, 0.5251, 0.25], ["Ga", "8f", 0.195, 0.1121, 0.2491], ["N", "4c", 0.25, 0.25, 0], ["N", "8f", 0.0806, 0.2416, 0.5]], "relaxed_in": "r²SCAN", "starting_structure": "a calculated one from the Open Quantum Materials Database"}, "ground_state": {"method": "r²SCAN", "program": "our DFT code", "energy_above_hull_meV_per_atom": 52, "magnetic_order": "antiferromagnetic"}, "notes_on_the_results": {"notes": ["Within 1.5 eV of the Fermi level the density of states, per eV and atom and averaged over about 0.1 eV, is highest (0.99) at the upper end of that range. Within 1.5 eV of the Fermi level it is lowest (0.31) at the lower end of that range.", "The remaining notes are on the crystal's structure and ground state.", "Only some starts reach its moments, and DFT often gives such a metal moments that the real one lacks, so this one's may not be real."]}, "run_times": {"this_property": ["Our DFT code, r²SCAN single point with density of states (24 atoms, 8×8×8 k-mesh, 15×15×15 k-mesh for the density of states, spin-polarised): 36 min on 16 vCPUs (Intel Xeon)."]}}